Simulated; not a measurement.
{"formula": "TlCr2V3S8", "space_group": "Cm", "property": "orbital make-up of the electronic states", "method": {"name": "r²SCAN, with Löwdin's projections of the states", "program": "our DFT code", "known_error": "In our tests on 61 crystals, our DFT code and VASP agreed within 0.05 eV on a centre and 1 point on a share nine times in ten, but another choice of orbitals often changes a share by 10 to 60% of itself, and typically moves a centre by 0.1 eV, or by 0.3 for an early metal's d and 0.7 for a metal's p."}, "notes": ["Our DFT code projects the states on free atoms' orbitals, made orthogonal by Löwdin's method, and our own script averages over energy, so counts and shares are approximate.", "A shell's centre is the mean energy of the middle 80% of its filled states, over all its element's atoms, and its marks are the means around their 10% and 90% points. Its count includes its share of the bonds, so a formally empty shell has one too.", "Energies are from the valence-band top, and states are counted down to −17 eV. A shell may have gaps between its marks, so its centre is a mean and needn't be a level. Weight in a distant band can pull a mark far out, and the centre too.", "The shares of the highest filled and the lowest empty state are means over any states that are degenerate with them. Those within 0.3 eV can differ, since a flatter band nearby can outweigh that state.", "The rest of the states lies in shells that aren't named, such as most elements' outer s, or in no orbital, as between the atoms. Most metals' empty p shells aren't projected on, so their neighbours' counts and shares take in part of that weight.", "These states are calculated without spin–orbit coupling, which would split Tl 6p.", "The remaining notes are on the crystal's structure and ground state.", "r²SCAN can choose the wrong magnetic order, or give one to a crystal that really has none."], "caution": "The crystal's structure or ground state is in some doubt; see the notes after the results.", "values": {"filled_shells": {"Tl 6s": {"electrons_per_atom": 1.8, "centre_eV": -5.06, "lower_mark_eV": -6.8, "upper_mark_eV": -2.4}, "Tl 6p": {"electrons_per_atom": 0.9, "centre_eV": null, "lower_mark_eV": null, "upper_mark_eV": -1.7}, "Cr 3d": {"electrons_per_atom": 4.7, "centre_eV": -2.58, "lower_mark_eV": -5.8, "upper_mark_eV": -1.1}, "V 3d": {"electrons_per_atom": 3.7, "centre_eV": -2.18, "lower_mark_eV": -5.9, "upper_mark_eV": -0.3}, "S 3p": {"electrons_per_atom": 4.7, "centre_eV": -3.51, "lower_mark_eV": -5.6, "upper_mark_eV": -1.5}}, "shares_within_0.3_eV_of_the_valence_band_top_percent": {"V 3d": 71, "S 3p": 23, "Cr 3d": 3, "Tl 6p": 1, "the rest": 2}, "shares_within_0.3_eV_of_the_conduction_band_bottom_percent": {"V 3d": 76, "S 3p": 16, "Cr 3d": 4, "Tl 6p": 1, "the rest": 3}, "shares_of_the_highest_filled_state_percent": {"V 3d": 65, "S 3p": 30, "Cr 3d": 1, "Tl 6p": 1, "Tl 6s": 1, "the rest": 2}, "shares_of_the_lowest_empty_state_percent": {"V 3d": 78, "S 3p": 14, "Cr 3d": 4, "Tl 6p": 1, "the rest": 3}, "other_spins_edge_below_the_valence_band_top_eV": 0.07, "other_spins_edge_above_the_conduction_band_bottom_eV": 0.06, "top_and_bottom_have_opposite_spins": true}, "structure": {"cell": {"a": 17.646, "b": 3.478, "c": 8.695, "beta": 104.15}, "sites": [["Tl", "2a", 0, 0, 0], ["Cr", "2a", 0.1981, 0, 0.828], ["Cr", "2a", 0.7883, 0, 0.1621], ["V", "2a", 0.1493, 0, 0.4705], ["V", "2a", 0.4874, 0, 0.5015], ["V", "2a", 0.844, 0, 0.5161], ["S", "2a", 0.0676, 0, 0.6539], ["S", "2a", 0.2575, 0, 0.3406], ["S", "2a", 0.3228, 0, 0.0074], ["S", "2a", 0.4081, 0, 0.682], ["S", "2a", 0.5775, 0, 0.3196], ["S", "2a", 0.664, 0, 0.9832], ["S", "2a", 0.7333, 0, 0.6514], ["S", "2a", 0.9203, 0, 0.3332]], "relaxed_in": "r²SCAN", "starting_structure": "a calculated one from the Materials Project"}, "ground_state": {"method": "r²SCAN", "program": "our DFT code", "energy_above_hull_meV_per_atom": 5, "magnetic_order": "ferrimagnetic"}, "notes_on_the_results": {"notes": ["Part of Tl 6p lies far down, among the s bands, which pull its lower mark down to −13.4 eV, and can pull its centre too, which comes out at −6.00 eV, so neither is given as a value.", "The remaining notes are on the crystal's structure and ground state.", "The crystal's relaxation began in space group C2/m with 14 atoms in the primitive cell, and didn't keep that symmetry.", "Against the structure on which the magnetic orders were first compared, the lowest one's relaxation shifts atoms by up to 0.14 Å.", "Without a U, the gap in r²SCAN of a compound with moments on an open d shell can be several times too narrow."]}, "run_times": {"this_property": ["Our DFT code, r²SCAN single point with density of states (14 atoms, 324 k-points, 1,792-point k-mesh for the density of states, spin-polarised): 4.0 min on 16 vCPUs (AMD EPYC)."]}}